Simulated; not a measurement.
{"formula": "BeAl2SiN4", "space_group": "I-42m", "property": "large polarons", "method": {"name": "r²SCAN, by Fröhlich's model and Feynman's solution of it, from the band masses, the Born charges and the vibrations at Γ", "program": "dft", "known_error": "In our tests on six simple semiconductors and halides, the electrons' coupling lay within 20% of the value that follows from measurements in five (listed by Devreese, arXiv:cond-mat/0004497) and was half of it in CuCl (whose measured phonon we took from memory), and holes, edges of d or f bands and compounds of Pb, Bi or Po weren't tested."}, "notes": ["Masses are in electron masses, at the polar phonons' energy from each band edge, and α is the Fröhlich coupling. The model leaves out short-range forces, which can trap a carrier whatever its α.", "The remaining notes are on the crystal's structure and ground state.", "The gap in r²SCAN is typically 20 to 30% too narrow, by our tests."], "structure": {"cell": {"a": 4.22, "c": 8.446}, "sites": [["Be", "2a", 0, 0, 0], ["Al", "4d", 0, 0.5, 0.25], ["Si", "2b", 0, 0, 0.5], ["N", "8i", 0.2435, 0.2435, 0.3831]], "relaxed_in": "r²SCAN", "starting_structure": "a calculated one from the Alexandria database"}, "values": {"electron_frohlich_coupling": 0.796, "electron_polaron_binding_meV": 93, "electron_polaron_mass_m_e": 0.44, "hole_frohlich_coupling": 2.01, "hole_polaron_binding_meV": 238, "hole_polaron_mass_m_e": 2.3, "mean_longitudinal_polar_phonon_meV": 115}, "ground_state": {"method": "r²SCAN", "program": "dft", "energy_above_hull_meV_per_atom": 50, "magnetic_order": "none"}, "notes_on_the_results": {"notes": ["ε∞ is 4.26 and ε₀ is 8.59, and 1/ε∞ − 1/ε₀, as a mean over directions, is 0.118. The longitudinal polar modes that screen most lie between 86 and 125 meV.", "Electrons, at Γ: the conductivity mass is 0.38, and α uses ⟨√m⟩² = 0.38. Summed over the polar modes, α is 0.80, and with a mean phonon of 115 meV the length √(ħ/2mω) is 9.3 Å. The polaron is bound by 92.9 meV, and its mass is 0.44.", "Holes, at Γ: the conductivity mass is 1.5, and α uses ⟨√m⟩² = 2.4, over 3 bands. Summed over the polar modes, α is 2.01, and with a mean phonon of 115 meV the length √(ħ/2mω) is 3.7 Å. That is only a few atomic spacings, so the model's values are rough, and the carrier may well trap itself and hop. The polaron is bound by 238 meV, and its mass is 2.3. The bands' mixing, which is left out, would make the polaron heavier. By direction and band, the masses run from about 0.32 to 28 or more, so one mass stands for them only roughly."]}, "run_times": {"this_property": ["r²SCAN DFPT Γ-point phonons, permittivity and Born charges with their ground state (8 atoms, 128 k-points, further k-points of its own for the field's response): 20 s on 4 vCPUs (Intel Xeon Platinum 8124M).", "r²SCAN single point with band energies, 2 runs (8 atoms, 128 k-points): 5 s (bands at 3 k-points) and 6 s (bands at 49 k-points) on 4 vCPUs (AMD EPYC).", "Together these used 2.1 vCPU-minutes."]}}